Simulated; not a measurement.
{"formula": "Ti4Zn2N", "space_group": "Fd-3m", "property": "relaxed structure and formation energy", "method": {"name": "r²SCAN", "program": "dft", "known_error": "On alloys and other crystals with few anions or none in our tests, it missed measured formation enthalpies by 0.05 eV per atom and volumes by 1.5% on average. Its competing phases and elements may have used any of our builds. Put on one zero, their energies agreed within 0.13 meV per atom in nine of ten, but about one magnetic run in fifty ended in another state."}, "notes": ["A learned potential took the relaxation's first steps, and DFT finished it. No distortion of lower symmetry was looked for, except any that an order of spins or orbitals brings, so the crystal may be unstable against one.", "The hull is built from a list of measured and predicted phases of these elements, in the same method. Most of those were relaxed by a learned potential and then loosely by DFT, which in a few left the potential's cell as it was.", "In our tests the cohesive energies of 22 transition metals missed by 0.4 eV per atom on average, and a compound carries its elements' errors in proportion.", "The states at the Fermi level are averaged over about 0.1 eV.", "A label such as Ti1 counts that element's sites, in the structure's order.", "The formation energy is relative to ω-Ti (lower in r²SCAN than its usual form), hcp Zn and N₂ molecules.", "Our list of phases has no other structure of this formula, so none was compared."], "structure": {"origin_choice": 2, "cell": {"a": 11.553}, "sites": [["Ti", "16c", 0, 0, 0], ["Ti", "48f", 0.4445, 0.125, 0.125], ["Zn", "32e", 0.2127, 0.2127, 0.2127], ["N", "16d", 0.5, 0.5, 0.5]], "relaxed_in": "r²SCAN", "before_relaxation": {"source": "a calculated one from the Alexandria database", "space_group": "Fd-3m", "origin_choice": 2, "cell": {"a": 11.623}, "sites": [["Ti", "16c", 0, 0, 0], ["Ti", "48f", 0.4444, 0.125, 0.125], ["Zn", "32e", 0.2129, 0.2129, 0.2129], ["N", "16d", 0.5, 0.5, 0.5]]}}, "values": {"formation_energy_eV_per_atom": -0.71, "energy_above_hull_meV_per_atom": 83, "cohesive_energy_eV_per_atom": 4.49, "band_gap_eV": 0.0, "states_at_fermi_level_per_eV_per_atom": 0.69, "unenhanced_sommerfeld_coefficient_mJ_per_K2_per_mol_of_atoms": 1.63, "density_g_per_cm3": 5.79, "volume_Å3_per_atom": 13.77, "magnetic_order": "none", "dimensions_of_bonding": 3, "is_polar": false, "nearest_neighbours_Å": {"Ti–N": 2.14, "Ti–Zn": 2.53}, "neighbours": {"Ti1": "6 Zn at 2.53 Å and 6 Ti at 3.04 Å [icosahedron]", "Ti2": "2 N at 2.14 Å (145° apart), 4 Zn (2 at 2.66 and 2 at 3.04 Å) and 10 Ti (4 at 2.95, 2 at 3.04 and 4 at 3.10 Å)", "Zn": "9 Ti (3 at 2.53, 3 at 2.66 and 3 at 3.04 Å) and 3 Zn at 2.87 Å", "N": "6 Ti at 2.14 Å [NTi₆ octahedron]"}, "lowest_mixture_of_other_formulas": [{"formula": "Ti3ZnN", "space_group": "Cmcm", "share_of_atoms": 0.714, "formation_energy_eV_per_atom": -1.005, "structure_is_from": "the Materials Project"}, {"formula": "TiZn", "space_group": "P4/mmm", "share_of_atoms": 0.286, "formation_energy_eV_per_atom": -0.263, "structure_is_by_analogy": true}], "energy_above_that_mixture_meV_per_atom": 83}, "notes_on_the_results": {"notes": ["Weak moments appear on a coarse mesh of k-points, but not on the finest."]}, "run_times": {"relaxation_and_ground_state": ["The learned potential PET-MAD, first guess at the structure, which DFT may not use (28 atoms): 16 s on 4 vCPUs (AMD EPYC).", "r²SCAN single point, 12 runs: from 8 s (28 atoms, 5×5×5 k-mesh, light settings) to 3.4 min (28 atoms, 5×5×5 k-mesh, spin-polarised, light settings) on 4 vCPUs, summing to 15 min.", "r²SCAN relaxation, 2 runs (28 atoms, 5×5×5 k-mesh, spin-polarised, 5 steps): 27 to 31 s each on 16 vCPUs (AMD EPYC).", "r²SCAN single point with band energies (28 atoms, 5×5×5 k-mesh, bands at 29 k-points): 16 s on 16 vCPUs (AMD EPYC).", "Together these used 80 vCPU-minutes."]}}